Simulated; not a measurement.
{"formula": "CeY2N3", "space_group": "P-3m1", "property": "a calculation that gave no result", "of": {"calculation": "magnetocrystalline anisotropy", "settings": {"functional": "r2SCAN", "self-consistent": false}}, "method": {"name": "magnetocrystalline anisotropy, for the crystal as relaxed in r²SCAN", "program": "dft"}, "notes": ["The remaining notes are on the crystal's structure and ground state.", "r²SCAN leaves the 4f electron of trivalent Ce at the Fermi level, which can make an insulator a metal. A partly filled 4f shell has several states in r²SCAN, and a calculation can end in one that is up to 0.1 eV per atom above the lowest.", "r²SCAN can give a metal moments that are too large, or that the real one lacks, and can choose the wrong order."], "caution": "The crystal's structure or ground state is in some doubt; see the notes after the results.", "structure": {"cell": {"a": 3.5, "c": 8.603}, "sites": [["Ce", "1a", 0, 0, 0], ["Y", "2d", "1/3", "2/3", 0.3385], ["N", "1b", 0, 0, 0.5], ["N", "2d", "1/3", "2/3", 0.8292]], "relaxed_in": "r²SCAN", "starting_structure": "a calculated one from the Alexandria database"}, "ground_state": {"method": "r²SCAN", "program": "dft", "energy_above_hull_meV_per_atom": 12, "magnetic_order": "ferromagnetic", "kind_of_order_is_decided_in_this_method": false}, "notes_on_the_results": {"notes": ["The anisotropy is not settled, since the spins' response to spin–orbit coupling could not be solved.", "The remaining notes are on the crystal's structure and ground state.", "The magnetic order is undecided, since the lowest states are too close to rank with confidence."]}, "run_times": {"this_calculation": ["r²SCAN single point with force-theorem magnetic anisotropy, stopped by an error (6 atoms, 540 k-points, spin-polarised): 20 s on 16 vCPUs (Intel Xeon)."]}}